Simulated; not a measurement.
{"formula": "PdAl", "space_group": "P2_13", "property": "electric field gradients and quadrupole couplings", "method": {"name": "r²SCAN", "program": "our DFT code", "known_error": "In our tests on 74 crystals, 83 quadrupole couplings of various elements lay typically 10% from the measured ones, and within 25% four times in five, though small ones can be far off."}, "notes": ["The gradients are for atoms at rest. Vzz is the tensor's principal value of largest size. A coupling is the size of eQVzz/h, for the isotope's tabulated quadrupole moment Q (Stone, IAEA, INDC(NDS)-0833, 2021)."], "caution": "The crystal's structure or ground state is in some doubt; see the notes after the results.", "structure": {"cell": {"a": 4.865}, "sites": [["Pd", "4a", 0.1023, 0.1023, 0.1023], ["Al", "4a", 0.4056, 0.4056, 0.4056]], "relaxed_in": "r²SCAN", "starting_structure": "a calculated one from the Materials Project"}, "values": {"sites": {"Pd": {"Vzz_1e21_V_per_m2": null}, "Al": {"Vzz_1e21_V_per_m2": -1.7, "asymmetry": 0.0, "Vzz_axis": "along ⟨111⟩ (towards a neighbouring Pd)", "isotope": "27Al", "quadrupole_coupling_size_MHz": 6.02, "highest_NQR_line_MHz": 1.81}}}, "ground_state": {"method": "r²SCAN", "program": "our DFT code", "energy_above_hull_meV_per_atom": 0, "magnetic_order": "none"}, "notes_on_the_results": {"notes": ["In 10²¹ V/m², Vzz comes out as +0.65 (asymmetry 0.00) at Pd. That isn't given as a value, since it's what is left of large parts that cancel, on which our codes have disagreed.", "By Löwdin's projections, Al's p orbital along the axis of Vzz holds 0.82 electrons, and the two across it 0.71 each on average. These counts move charge from anions to cations, so they compare only between sites with like neighbours, and to about 0.03 electron. So small an imbalance says little about the gradient.", "The remaining notes are on the crystal's structure and ground state.", "Only estimates put some other structures of this formula higher, so one may still be lower. They rest partly on a stored DFT result in VASP's r²SCAN+rVV10, shifted by a fit to the scale of our DFT code's r²SCAN, and partly on a structure that a learned potential relaxed, and DFT didn't."]}, "run_times": {"this_property": ["Our DFT code, r²SCAN single point with electric field gradients (8 atoms, 3,456 k-points): 8 s on 16 vCPUs (AMD EPYC).", "Our DFT code, r²SCAN single point with electric field gradients (8 atoms, 13×13×13 k-mesh): 10 s on 4 vCPUs (AMD EPYC).", "Our DFT code, r²SCAN single point (8 atoms, 686 k-points): 8 s on 4 vCPUs (AMD EPYC).", "Together these used 3.3 vCPU-minutes."]}}